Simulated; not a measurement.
{"film": "amorphous SiOₓ with x = 1.5", "guest": "Ta", "method": "Plane-wave PAW DFT in our DFT code, at Γ, in fixed periodic cells with one added atom of the guest. Many starts were proposed by a learned potential, and r²SCAN found every structure here, with a cutoff of 330 eV, coarse grids and a held total spin. Energies are single points at those structures, with a free spin and the program's search for lower electronic states, in r²SCAN, r²SCAN+rVV10 and PBEsol at 570 eV, and in HSE06 and DD-PBE0 at 510 eV. (The cutoffs are smooth, and the program's warnings quote their upper ends, 10% higher.) Another method may prefer another site, spin or path than r²SCAN's. DD-PBE0 is PBE0 with 1/ε∞ of exact exchange, here 0.39. A full shell with a wide gap was tested for a magnetic state only in r²SCAN. There is no spin–orbit coupling, and no thermal or zero-point term. A cell's highest filled and lowest empty Kohn–Sham levels are given where they lie at the guest, shifted for its images, which can put them outside the gap.", "cells": "The film is modelled by 5 periodic cells, with no surface, which were chosen from 12 for a low energy and a wide gap. Each was built from chosen groups, with no dangling bond, by Wooten, Winer and Weaire's bond switching on our own rough springs, at a chosen 2.2 g/cm³, so its chemistry is assumed, and a deposited film has more defects. The learned potential PET-MAD-S 1.6 then relaxed each, with or without a brief anneal, and kept whichever of 60 or more local disturbances lowered it, and r²SCAN+rVV10 relaxed it to zero stress. This record uses 2 of them.", "check_against_measurements": "We found no measured energy of solution or charge level to check these against. Ten ions' bonds in silica, two silicate glasses and As₂Se₃ were a mean of 3.7% from those in X-ray absorption, and mostly too long, which missed our mark of 3%. The measured ions have compensating charges nearby, which these lack, and six are in a glass of another composition.", "known_errors": "Cells scatter by a median 0.14 eV, and in 10 trials another seed's first search moved the stablest energy by a mean of 0.15 eV (each about 6% of a typical one), and at worst by 0.65 eV. In cells four times as large, 9 energies at charge +1 moved by a mean of 0.02 eV (about 1%), 16 at +2 by 0.10 eV (2%), and 10 at higher charges by 0.25 eV (5%), and at worst by 0.53 eV. About a tenth of charged sites have a potential that is centred away from the guest, and can be further off. VASP's r²SCAN, at the same structures, differed from 21 energies of solution by a mean of 0.04 eV (1.5%). A search twice as hard found a site over 0.1 eV lower for 16 of 81 charges, and ended that much higher for 3. Real films have rarer and deeper sites, and other defects, than a few small cells do, and their density may differ.", "film_alone": {"atoms_in_a_cell": {"Si": 44, "O": 66}, "density_g_per_cm3": 2.22, "r²SCAN_permittivity_at_Γ_as_a_median_of_three_cells": {"static": 4.45, "optical": 2.58}, "gap_at_Γ_eV": {"r²SCAN": 3.25, "r²SCAN+rVV10": 3.2, "PBEsol": 2.83, "HSE06": 4.02, "DD-PBE0": 5.84}}, "definitions": "An energy of solution is that of moving one atom from its own crystal (bcc Ta, relaxed in each semilocal method on a dense mesh), or from the vacuum, to the lowest site found in a cell. Any electrons go to or from the middle of that method's gap. A real contact sets another Fermi level, and each eV higher adds the charge × 1 eV, so a negative energy needn't mean that the metal dissolves. A charge is the whole cell's, and needn't be the guest's oxidation state. Its images are corrected by Kumagai and Oba's scheme. Charges from 0 to +3 were tried. A learned potential relaxed over 100 starts in a cell, in its voids and its bonds, and at each charge r²SCAN relaxed the lowest few and some others. The guest replaces no atom, so a slow reaction with the film could end lower. A charge has values only if r²SCAN leaves no loose electron, hole or spin in the film in at least half of the cells, though the film's own bonds may take up or give a pair of electrons. A level under 0 or over the gap lies in a band. Two of the film's atoms count as bonded up to 0.33 Å over their covalent radii's sum, unless both are Si, Ge, B or P and they share two or more N, O or C neighbours. A bond is listed as broken or made only if their distance also changes by over 0.5 Å, and a metal's contacts with metals, Si or Ge aren't listed.", "stablest_charge_at_mid-gap": {"r²SCAN": "0", "r²SCAN+rVV10": "0", "PBEsol": "0", "HSE06": "0", "DD-PBE0": "0"}, "its_mean_energy_of_solution_eV": {"from_its_crystal": {"r²SCAN": 3.16, "r²SCAN+rVV10": 3.1, "PBEsol": 3.29}, "from_the_free_atom": {"r²SCAN": -4.76, "r²SCAN+rVV10": -5.21, "PBEsol": -5.64, "HSE06": -4.1, "DD-PBE0": -3.74}}, "references'_moments_μB": {"the_free_atom": 3.0}, "mean_charge_levels_over_the_valence_edge_eV": {"r²SCAN": {"+3/+2": -0.95, "+2/+1": -0.24, "+1/0": 1.08}, "r²SCAN+rVV10": {"+3/+2": -0.94, "+2/+1": -0.24, "+1/0": 1.07}, "PBEsol": {"+3/+2": -1.02, "+2/+1": -0.31, "+1/0": 0.99}, "HSE06": {"+3/+2": -0.44, "+2/+1": 0.35, "+1/0": 1.56}, "DD-PBE0": {"+3/+2": 0.53, "+2/+1": 1.47, "+1/0": 2.5}}, "methods_agree_on": {"the_stablest_charge": true, "the_sign_from_its_crystal": true, "the_sign_from_the_free_atom": true}, "by_charge": {"0": {"mean_from_its_crystal_eV": {"r²SCAN": 3.16, "r²SCAN+rVV10": 3.1, "PBEsol": 3.29}, "mean_from_the_free_atom_eV": {"r²SCAN": -4.76, "r²SCAN+rVV10": -5.21, "PBEsol": -5.64, "HSE06": -4.1, "DD-PBE0": -3.74}, "r²SCAN_lowest_sites": {"cell 1": {"from_its_crystal_eV": 3.35, "film's_bonds_changed": {"broken": {"Si–O": 2}}, "neighbours_Å": "O 1.71, O 2.27, O 2.44, Si 2.65, Si 2.65", "cell's_moment_μB": 1.0, "guest's_Hirshfeld_moment_μB": 0.69, "highest_filled_level": {"over_the_film's_valence_edge_eV": 1.59, "share_on_the_guest": 0.55}, "lowest_empty_level": {"over_the_film's_valence_edge_eV": 2.89, "share_on_the_guest": 0.34}, "atoms_within_3.6_Å_of_the_guest_xyz": "O -0.16 -1.09 1.30; O -0.97 1.67 1.18; O -1.14 -1.60 -1.44; Si 1.96 -1.20 -1.31; Si 2.36 1.07 0.54; Si 0.19 -2.11 -2.40; O -0.79 2.64 -1.83; Si -2.67 1.74 1.07; Si 0.00 2.47 2.35; Si -2.35 -2.48 -0.68; O -3.20 -1.42 0.16"}, "cell 2": {"from_its_crystal_eV": 2.96, "film's_bonds_changed": {"broken": {"Si–Si": 1, "Si–O": 3}, "made": {"Si–Si": 1}}, "neighbours_Å": "O 1.87, O 1.88, O 1.89, Si 2.49, Si 2.76", "cell's_moment_μB": 1.0, "guest's_Hirshfeld_moment_μB": 0.34, "highest_filled_level": {"over_the_film's_valence_edge_eV": 0.6, "share_on_the_guest": 0.26}, "lowest_empty_level": {"over_the_film's_valence_edge_eV": 1.72, "share_on_the_guest": 0.28}, "atoms_within_3.6_Å_of_the_guest_xyz": "O 1.77 -0.59 -0.05; O -1.30 0.66 -1.19; O -0.83 -1.45 0.87; Si -0.37 1.33 2.08; Si 0.65 2.64 0.46; Si -1.74 -2.76 0.65; Si 3.39 -0.80 -0.22; Si -2.40 1.27 -2.21"}}}, "+1": {"mean_from_its_crystal_eV": {"r²SCAN": 3.7, "r²SCAN+rVV10": 3.62, "PBEsol": 3.72}, "mean_from_the_free_atom_eV": {"r²SCAN": -4.22, "r²SCAN+rVV10": -4.68, "PBEsol": -5.21, "HSE06": -3.65, "DD-PBE0": -3.32}, "r²SCAN_lowest_sites": {"cell 1": {"from_its_crystal_eV": 3.71, "charge_correction_in_that_eV": 0.4, "film's_bonds_changed": {"broken": {"Si–O": 2}}, "neighbours_Å": "O 1.69, O 2.20, O 2.30, Si 2.69, Si 2.70", "cell's_moment_μB": 0, "highest_filled_level": {"over_the_film's_valence_edge_eV": -0.2, "share_on_the_guest": 0.23}, "lowest_empty_level": {"over_the_film's_valence_edge_eV": 1.33, "share_on_the_guest": 0.55}, "atoms_within_3.6_Å_of_the_guest_xyz": "O 0.17 -1.08 1.29; O -0.94 1.63 1.14; O -0.94 -1.52 -1.44; Si 2.42 1.06 0.50; Si 2.08 -1.12 -1.31; O -2.80 -1.11 0.17; Si 0.36 -2.07 -2.45; Si -2.20 -2.36 -0.67; O -0.74 2.66 -1.81; Si 0.04 2.48 2.32; Si -2.69 1.85 1.10"}, "cell 2": {"from_its_crystal_eV": 3.69, "charge_correction_in_that_eV": 0.4, "film's_bonds_changed": {"broken": {"Si–O": 2}}, "neighbours_Å": "O 1.83, O 1.84, O 2.04, Si 2.57, Si 2.83", "cell's_moment_μB": 0, "lowest_empty_level": {"over_the_film's_valence_edge_eV": 0.82, "share_on_the_guest": 0.49}, "atoms_within_3.6_Å_of_the_guest_xyz": "O 0.60 1.24 1.21; O 1.00 -1.54 0.05; O -0.13 0.94 -1.81; Si -1.93 -0.68 1.56; Si -2.70 -0.59 -0.58; Si -1.44 -0.04 -2.62; O -0.51 -1.35 -3.01; Si 1.20 1.70 2.71; Si 2.33 -2.50 0.34; Si 0.65 2.29 -2.49; O 0.95 3.24 -1.24"}}}, "+2": {"mean_from_its_crystal_eV": {"r²SCAN": 5.56, "r²SCAN+rVV10": 5.46, "PBEsol": 5.44}, "mean_from_the_free_atom_eV": {"r²SCAN": -2.36, "r²SCAN+rVV10": -2.84, "PBEsol": -3.49, "HSE06": -1.98, "DD-PBE0": -1.87}, "r²SCAN_lowest_sites": {"cell 1": {"from_its_crystal_eV": 5.33, "charge_correction_in_that_eV": 1.34, "film's_bonds_changed": {"broken": {"Si–O": 2}, "made": {"Si–O": 1}}, "neighbours_Å": "O 1.85, O 1.94, O 2.23, O 2.27, O 2.31, Si 2.55", "cell's_moment_μB": 1.0, "guest's_Hirshfeld_moment_μB": 0.71, "highest_filled_level": {"over_the_film's_valence_edge_eV": -0.68, "share_on_the_guest": 0.54}, "lowest_empty_level": {"over_the_film's_valence_edge_eV": 0.87, "share_on_the_guest": 0.49}, "atoms_within_3.6_Å_of_the_guest_xyz": "O 0.21 -0.16 1.83; O -0.52 0.60 -1.77; O 0.60 -2.07 -0.56; O -1.71 -1.49 -0.17; O 1.88 1.28 -0.43; Si -2.01 1.53 0.38; Si -0.86 -2.86 -0.63; Si 2.53 0.26 -1.70; Si 2.18 -2.00 -1.04; Si -3.12 -0.49 -0.18; Si -1.14 1.96 -2.45; Si -0.01 0.25 3.39; O -1.95 2.64 -1.09"}, "cell 2": {"from_its_crystal_eV": 5.78, "charge_correction_in_that_eV": 1.36, "film's_bonds_changed": {"broken": {"Si–Si": 1}}, "neighbours_Å": "O 2.29, O 2.31, Si 2.40, Si 2.43, Si 2.50, O 2.60, O 2.69", "cell's_moment_μB": 1.0, "guest's_Hirshfeld_moment_μB": 0.7, "highest_filled_level": {"over_the_film's_valence_edge_eV": -1.43, "share_on_the_guest": 0.52}, "lowest_empty_level": {"over_the_film's_valence_edge_eV": 0.0, "share_on_the_guest": 0.44}, "atoms_within_3.6_Å_of_the_guest_xyz": "O -1.93 -0.46 1.14; O 2.25 0.54 0.07; Si -0.88 0.08 -2.23; Si 0.56 -2.10 -1.09; Si 0.67 -1.70 1.71; O -0.61 2.52 -0.12; O -0.19 1.63 2.14; Si -2.65 -0.58 -0.36; Si 2.54 -0.27 1.56; Si -1.39 -1.04 2.67; O -1.29 1.64 -2.56; Si -0.32 3.10 1.42; Si -1.62 2.77 -1.42"}}}, "+3": {"mean_from_its_crystal_eV": {"r²SCAN": 8.13, "r²SCAN+rVV10": 8.0, "PBEsol": 7.87}, "mean_from_the_free_atom_eV": {"r²SCAN": 0.21, "r²SCAN+rVV10": -0.3, "PBEsol": -1.06, "HSE06": 0.47, "DD-PBE0": 0.52}, "r²SCAN_lowest_sites": {"cell 1": {"from_its_crystal_eV": 7.44, "charge_correction_in_that_eV": 3.03, "film's_bonds_changed": {"broken": {"Si–Si": 2, "Si–O": 2}, "made": {"Si–O": 3}}, "neighbours_Å": "O 1.90, O 1.95, O 2.20, Si 2.50, Si 2.54, Si 2.67", "cell's_moment_μB": 0, "lowest_empty_level": {"over_the_film's_valence_edge_eV": -0.08, "share_on_the_guest": 0.41}, "atoms_within_3.6_Å_of_the_guest_xyz": "O 1.48 -0.86 -0.83; O -1.38 1.30 0.45; O 1.25 0.50 1.74; Si -1.86 -1.48 -0.79; Si -0.27 0.52 -2.47; Si -0.15 -2.20 1.51; O 0.41 1.93 -2.07; Si 0.53 -0.54 2.88; Si 1.95 -2.26 -1.57; Si -2.82 2.11 0.34; O -0.72 0.30 3.47; Si 2.58 1.54 1.93"}, "cell 2": {"from_its_crystal_eV": 8.81, "charge_correction_in_that_eV": 3.08, "film's_bonds_changed": "none", "neighbours_Å": "O 2.06, O 2.09, O 2.13, O 2.15, O 2.23", "cell's_moment_μB": 2.0, "guest's_Hirshfeld_moment_μB": 1.39, "lowest_empty_level": {"over_the_film's_valence_edge_eV": -0.72, "share_on_the_guest": 0.65}, "atoms_within_3.6_Å_of_the_guest_xyz": "O -0.44 0.70 -1.89; O 1.05 1.68 0.67; O -1.31 0.53 1.59; O -0.76 -1.73 1.03; O 1.65 -0.27 -1.47; Si -2.09 1.81 0.68; Si -2.11 1.20 -1.64; Si -1.97 -0.94 1.97; Si 1.01 0.60 -2.81; Si -0.12 3.04 0.72; Si 2.95 -0.94 -0.64; O 3.13 0.10 0.59; Si 2.72 1.56 1.13; O 2.49 -2.36 -0.08; O -2.82 -0.22 -1.96"}}}}, "doubts": ["Some of these results are doubtful; see the notes after them."], "notes_on_the_results": {"doubts": ["No lower charge than the stablest was tried."]}, "run_times": ["the guest's starting places, by geometry alone, 2 runs: 9 to 10 s each on 4 vCPUs (AMD EPYC 9755).", "relaxations with a learned potential, and not DFT, 16 runs (111 atoms): 5 to 15 s each on one shared H100.", "relaxations at each charge, in r²SCAN at the searches' cutoff, in our DFT code, 2 runs (111 atoms): 206 to 226 s each on one H100.", "single points in r²SCAN, then r²SCAN+rVV10, then PBEsol, with the search for lower states, in our DFT code, 10 runs (110 to 111 atoms): 56 to 337 s each on 8 vCPUs (AMD EPYC, AMD EPYC 9755).", "single points in HSE06, then DD-PBE0, with the search for lower states, in our DFT code, 2 runs (110 atoms): 13 to 14 s each on one H200.", "single points in HSE06, then DD-PBE0, with the search for lower states, in our DFT code, 6 runs (111 atoms): 27 to 42 s each on one H100.", "single points in HSE06, then DD-PBE0, with the search for lower states, in our DFT code, 2 runs (111 atoms): 1,116 to 1,188 s each on 16 vCPUs (Intel Xeon 6975P-C).", "relaxations of the film with the guest taken out, in r²SCAN at the searches' cutoff, in our DFT code, 2 runs (110 atoms): 460 to 642 s each on 4 vCPUs (AMD EPYC 9755).", "single points in r²SCAN, with the search for lower states, in our DFT code (110 atoms): 50 s on 8 vCPUs (AMD EPYC 9755).", "relaxations at each charge, in r²SCAN at the searches' cutoff, in our DFT code (111 atoms): 829 s on 4 vCPUs (AMD EPYC 9755).", "the free atom in r²SCAN, in our DFT code (1 atoms): 185 s on 8 vCPUs (Intel Xeon).", "the free atom in r²SCAN+rVV10, in our DFT code (1 atoms): 312 s on 8 vCPUs (Intel Xeon).", "the free atom in PBEsol, in our DFT code (1 atoms): 91 s on 8 vCPUs (AMD EPYC).", "the free atom in HSE06, in our DFT code (1 atoms): 146 s on 8 vCPUs (AMD EPYC).", "the free atom in DD-PBE0, in our DFT code (1 atoms): 407 s on 8 vCPUs (AMD EPYC 9755).", "the guest's own crystal, relaxed in r²SCAN, in our DFT code (1 atoms): 25 s on 8 vCPUs (Intel Xeon).", "the guest's own crystal, relaxed in r²SCAN+rVV10, in our DFT code (1 atoms): 25 s on 8 vCPUs (Intel Xeon).", "the guest's own crystal, relaxed in PBEsol, in our DFT code (1 atoms): 19 s on 8 vCPUs (AMD EPYC)."]}